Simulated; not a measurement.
{"film": "amorphous In–Ga–Zn oxide (In:Ga:Zn = 2:2:1)", "defect": "one F in place of an O", "series": "F atoms in place of O in amorphous In–Ga–Zn oxide (In:Ga:Zn = 2:2:1), from site to site", "method": "Plane-wave PAW DFT in our DFT code, at the one k-point (¼, ¼, ¼) and at the film's own fixed lattice. r²SCAN found the structures, with the middle of a smooth cutoff at 330 eV in the searches and then at 540 eV. HSE06, DD-PBE0 and HISS are single points at those structures, at 510 eV. DD-PBE0 has 1/ε∞ = 0.278 of exact exchange, by the film's calculated ε∞, and HISS is a double range-separated hybrid. An even number of electrons was relaxed without spin, and then tested for a lower magnetic state in r²SCAN, but not in the hybrids. \"HSE06, relaxed\" is no single point, but has each structure converged again in HSE06. At each charge DFT relaxed starting structures about the site. Where a first round of those gave a form of the wanted sort, with an even number of electrons, a learned potential proposed more. The lowest form of that sort was taken, which needn't be the lowest in the cell. Where hops were searched, it then settled, step by step, into any lower minimum that it reaches with its charge kept, either over less than 0.2 eV or, if that minimum is no hop away, by a way no higher than its lowest hop. The film wasn't annealed about it. At +1 it's the ion F⁻ at the chosen O's site, or within 2.5 Å of it. At −1, r²SCAN searched for a form that traps two further electrons on metals, of which one lies within 4.2 Å of that site or of the ion. Where there is none, or the level (+1/−1) lies over the conduction edge, it's a shallow donor as far as this search shows, and any such trap is at most metastable. Its starts had the ion at or beside its site, so that form and level are for an ion that has had no time to diffuse away. Parting into a neutral vacancy and a distant ion is often lower, and is estimated apart, where both were calculated. That adds the vacancy's formation energy to that of the added ion that is its cell's lowest in r²SCAN, with no interaction or barrier. Charge 0 wasn't searched, since all three traps of one electron that we tested gave it to the band in a larger cell. A formation energy has the Fermi level at the same method's conduction edge, counts F from ½F₂ and O from ½O₂ at rest, and has Kumagai and Oba's correction for a charge's images. A level (q/q′) is the Fermi level at which those charges' lowest forms tie. Unless they say otherwise, levels are counted from the same method's conduction edge in the perfect cell, with its atoms at rest, so a positive one is in the band. The valence edge is that cell's highest filled level, and a level under it means that the holes would rather be in the band. Two charges' forms may lie at different places, and what is calculated from both then includes the energy of that move. The edges are from a 2×2×2 mesh through Γ. Electrons that spread over more than a quarter of the atoms are the band's, and give no value. Atoms' charges and spins, lengths and harmonic wavenumbers are r²SCAN's, the last with all but the defect's own atoms held. A free energy adds the ideal gases, those atoms' modes and an O₂'s spin states, less the chosen O's three modes for each O of the film that those atoms include or replace, and no other change in the film's vibrations or edges. To see whether the glass itself had relaxed, each of r²SCAN's forms was undone and relaxed, which can miss a gain. A form one hop away wasn't, and may include one. It's the end of a hop that was recorded, and others may end lower. In, Ga and Zn count as bonded to O, F or N within 2.65, 2.35 and 2.5 Å, and to Cl within 0.35 more. Two anions are bonded within 2.1 Å, or 2.3 with Cl. A metal's count of O leaves out an added O₂. Its bond to O is broken or made if it passes that length by 0.15 Å on both sides. Coordinates are in Å from the middle of the defect's anions, or from the O that has most of a lone hole, as are a form's distances to the chosen site and to other forms. The film's change leaves out any atom that is added or taken out, with its bonds.", "film's_making": "The film is modelled by 8 cubic, periodic and stoichiometric cells of 168 atoms, with no surface and no hydrogen of their own. A learned potential cooled each from a melt, at 10 K/ps from 1,900 to 700 K, at no pressure. r²SCAN relaxed the cells to zero pressure, though a cube keeps a shear stress of about 1 GPa, and aged them: it put a vacancy (neutral, and +2) or a proton at each O, or a hydride beside each metal atom, relaxed, undid that and relaxed again, and kept any form that was over 0.04 eV lower with no O–O or metal–metal bond. A wider search can still find lower ones. A sputtered or ALD film isn't made so, and its structure may differ.", "known_errors": "At 30 sites of ten such defects in three compositions, r²SCAN's search was repeated with up to twice the starts and other random shakes. Of their 55 forms, 51 kept their energy within 0.05 eV. The other four differed by 0.3 to 0.5 eV (20 to 35% of r²SCAN's mean gap), two each way, so a search can miss a lower form. The two that fell were among the five traps beside F or Cl, so the level (+1/−1) may well be too high, there by 0.15 eV. In cells four times as large, relaxed again in r²SCAN at the lower cutoff and with no new search, 55 formation energies moved by 0.13 eV, and 39 levels by 0.12 (root mean squares; both about 9% of that gap). Those of charged added O, of two holes and of two trapped electrons moved by up to 0.5. At the same structures, 16 r²SCAN levels differed in VASP by 0.04 eV, and 47 formation energies by 0.08 (root mean squares; 3 and 6% of that gap). From each method's conduction edge, 27 two-electron levels of added O, and of N, F or Cl in an O's place, lay on average 0.60 eV higher in r²SCAN than in the RPA with G₀W₀'s edge, and 0.42 higher in HSE06 (20 and 14% of G₀W₀'s gap). DD-PBE0's and HISS's differed from the RPA's by 2 and 4% of it (root mean squares).", "lab_check": "No energy or level of this defect in an amorphous film was compared with a measurement, so those and their trends with composition are unchecked. In crystals, the enthalpies of making ZnF₂ and GaF₃ from their metals' oxides and F₂, with O₂ given off, were compared with measured ones, at 298 K and with r²SCAN's harmonic modes. HSE06's were 2.5% off (0.05 eV for each F; a root mean square), within our bar of 0.2 eV, r²SCAN's and DD-PBE0's 3%, and HISS's 6%. In crystalline In₂O₃ and ZnO, r²SCAN's search found no form that traps further electrons. That agrees with measured films of In₂O₃ and (Mg,Zn)O, in which F is a shallow donor, though most of their F gives no carrier. HSE06's gap of amorphous InGaZnO₄ is 21% under measured ones, and DD-PBE0's and HISS's are 8 to 9% over.", "cell": {"atoms": "In28 Ga28 Zn14 O98", "side_Å": 13.07, "film's_density_g/cm³": 5.88}, "site": "cell 4, site 126 (In2Ga), an O that was chosen at random, apart from its cell's others", "that_O_in_the_perfect_film": {"its_metals_(and_how_many_O_each_has)": "Ga at 1.86 Å (5 O), In at 2.09 Å (4 O), In at 2.23 Å (5 O)", "Bader_charge_e": -1.31, "electron's_potential_energy_over_the_mean_at_O_eV": 0.43, "atoms_within_3.5_Å_of_it_xyz": "O 0.00 0.00 0.00; Ga -1.39 1.15 -0.46; In 1.68 1.06 0.63; In 0.81 -2.01 0.54; O -1.16 -2.24 1.17; O 2.58 -0.85 0.60; Ga -1.36 -0.80 2.34; O -2.35 0.45 1.49; O 0.37 -0.42 2.90; O -0.88 1.74 -2.23; O 2.20 1.86 -1.15; O -1.42 2.76 0.50; O -3.15 0.71 -1.24"}, "cell's_gap_eV": {"r²SCAN": 1.61, "HSE06": 2.73, "DD-PBE0": 3.7, "HISS": 3.65, "HSE06, relaxed": 2.79}, "calculated_static_permittivity_in_the_correction": 12.5, "charges": [{"charge": "+1", "starting_structures": "25", "it_is": "a fluoride ion", "its_anions": [{"atom": "F", "its_metals_(and_how_many_O_each_has)": "Ga at 1.94 Å (4 O), In at 2.17 Å (3 O)", "Bader_charge_e": -0.79}], "from_the_chosen_site_Å": 0.15, "film's_change": {"furthest_move": "In by 0.43 Å", "bonds_made": "1 In–O"}, "atoms_within_3.5_Å_xyz": "F 0.00 0.00 0.00; Ga -1.52 1.13 -0.40; In 1.81 0.92 0.78; O -2.25 0.30 1.38; O -0.89 1.56 -2.15; Ga -1.28 -0.92 2.32; In 1.06 -2.50 0.70; O 2.55 -1.01 0.64; O -0.96 -2.37 1.20; O 2.15 1.69 -1.05; O 0.44 -0.51 2.89; O -1.41 2.69 0.58; O -3.20 0.61 -1.25", "its_own_atoms'_wavenumbers_cm⁻¹": [395, 280, 215], "formation_energy_eV": {"r²SCAN": -1.27, "HSE06": -1.06, "DD-PBE0": -0.67, "HISS": -0.73, "HSE06, relaxed": -1.02}, "of_which_the_images'_correction_in_r²SCAN_eV": 0.12, "to_add_for_a_free_energy_eV": {"against": "1 bar of F₂ and 0.2 bar of O₂", "100 °C": -0.06, "250 °C": -0.08, "400 °C": -0.1}}, {"charge": "−1", "starting_structures": "38, of which 20 shared their charge with a band, or had no bond to hold it", "it_is": "a fluoride ion, with two electrons trapped near it", "its_anions": [{"atom": "F", "its_metals_(and_how_many_O_each_has)": "Ga at 1.81 Å (3 O), In at 2.63 Å (3 O)", "Bader_charge_e": -0.81}], "trapped_electrons": {"of_the_highest_filled_level": "In with 3 O has 25% (and gains 0.75 e), In with 3 O has 11% (and gains 0.31 e)", "closest_of_those_metals": "In–In at 2.87 Å, against 3.20 in the perfect film"}, "from_the_chosen_site_Å": 0.49, "film's_change": {"furthest_move": "O by 1.63 Å", "move_over_0.5_Å": "1 O and 1 In", "bonds_broken": "1 In–O"}, "atoms_within_3.5_Å_xyz": "F 0.00 0.00 0.00; Ga -1.21 1.33 -0.22; In 1.26 -2.12 0.92; In 2.38 0.52 1.09; O -0.67 1.89 -1.93; O -2.03 0.37 1.91; O -0.79 -2.32 1.54; O 2.36 1.64 -0.66; Ga -1.06 -0.92 2.73; O -2.89 0.68 -0.91; O -1.17 2.77 0.92; In 1.32 1.90 -2.41; O 0.60 -0.54 3.40", "its_own_atoms'_wavenumbers_cm⁻¹": [489, 191, 115], "trapped_electrons'_Kohn–Sham_level_from_the_conduction_edge_eV": {"r²SCAN": -0.28, "HSE06": -0.87, "DD-PBE0": -1.73, "HISS": -1.38, "HSE06, relaxed": -1.03}, "formation_energy_eV": {"r²SCAN": 0.57, "HSE06": 0.32, "DD-PBE0": -0.05, "HISS": 0.18, "HSE06, relaxed": 0.28}, "of_which_the_images'_correction_in_r²SCAN_eV": 0.11, "to_add_for_a_free_energy_eV": {"against": "1 bar of F₂ and 0.2 bar of O₂", "100 °C": -0.08}}], "between_the_charges'_forms_in_r²SCAN_Å": {"+1 and −1": 0.4}, "levels_from_the_conduction_edge_eV": {"(+1/−1)": {"r²SCAN": 0.92, "HSE06": 0.69, "DD-PBE0": 0.31, "HISS": 0.46, "HSE06, relaxed": 0.65}}, "stablest_of_these_charges_at_the_conduction_edge,_before_any_hop": {"r²SCAN": "+1", "HSE06": "+1", "DD-PBE0": "+1", "HISS": "+1", "HSE06, relaxed": "+1"}, "those_methods_agree_on_it": true, "notes": ["At charge −1, in r²SCAN, the highest filled level lies over the conduction edge or within 0.3 eV of it, so in a larger cell the band may take its electrons.", "In r²SCAN, HSE06, DD-PBE0, HISS and relaxed HSE06 it's a shallow donor here, unless the ion can leave its site behind, and this form at −1 is at most metastable."], "note_on_the_runs": "A run of rough relaxations has up to four, with the time of all and the steps of the longest.", "run_times": ["rough r²SCAN relaxations of a search, in our DFT code, 21 runs (168 atoms): 91 to 2,858 s each on 4 vCPUs (AMD EPYC, Intel Xeon).", "relaxations with a learned potential, and not DFT (168 atoms): 5 s on one shared H100.", "r²SCAN relaxation and single point, in our DFT code, 2 runs (168 atoms): 155 to 403 s each on 8 vCPUs (AMD EPYC, Intel Xeon).", "single points in HSE06, DD-PBE0, HISS, with the search for lower states, in our DFT code, 2 runs (168 atoms): 44 s each on one H100.", "HSE06 relaxation and single point, in our DFT code, 2 runs (168 atoms): 27 to 29 s each on one H100.", "r²SCAN force constants by finite differences, in our DFT code, 3 runs (168 atoms): 217 to 723 s each on 8 vCPUs (AMD EPYC, Intel Xeon).", "the molecule F₂ in each method, with its modes, in our DFT code (2 atoms): 147 s on 8 vCPUs (AMD EPYC).", "the molecule O₂ in each method, in our DFT code (2 atoms): 53 s on one H100.", "rough r²SCAN relaxations of a search, in our DFT code (168 atoms): 49 s on 8 vCPUs (AMD EPYC).", "r²SCAN relaxation and single point, in our DFT code (168 atoms): 19 s on one H200.", "single points in HSE06, DD-PBE0, HISS, with the search for lower states, in our DFT code (168 atoms): 63 s on one H200.", "HSE06 relaxation and single point, in our DFT code (168 atoms): 26 s on one H200.", "single points in r²SCAN, HSE06, DD-PBE0, HISS, with the search for lower states, in our DFT code (168 atoms): 133 s on one H200.", "single points in HSE06, with the search for lower states, in our DFT code (168 atoms): 43 s on one H200."]}